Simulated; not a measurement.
{"material": "amorphous Ti₀.₉Al₀.₁O₁.₉₅ on monolayer MoS₂", "family": "amorphous insulators on monolayer channels", "design": {"channel": "MoS2", "host": "Ti", "guest": "Al", "share": 0.1, "nitrogen": 0}, "what": "one periodic stack of amorphous Ti₀.₉Al₀.₁O₁.₉₅ and monolayer MoS₂, with two interfaces", "formula": "Al4Mo12Ti36H8O82S24", "method": "A stack is periodic, with one perfect trigonal prismatic sheet of 12 formula units between the two faces of a film of the insulator. The film was melted and quenched alone by the learned potential PET-MAD, with every mass set to 25 u, and four hydrogens on each face, which extra anions balance (two H₂O in an oxide). Restraints kept it within 21 Å, the anions apart, and each hydrogen on an anion near its face. That potential, with D3's dispersion, laid the sheet on the film and set the stack's height. Then r²SCAN+rVV10 relaxed its atoms for up to about eight steps at Γ, and r²SCAN at one other k-point lined up the sheet and the film's middle by the potentials at their atoms. The insulator's edges are medians over 6 cells of the glass alone, which PET-MAD quenched and r²SCAN relaxed. They are from PBE0 with 1/ε∞ of exact exchange, in one snapshot of PET-MAD's zero-point and 300 K vibrations. The sheet is cut from the 2H crystal, as r²SCAN+rVV10 relaxes that. Its edges are the free sheet's in HSE06, each moved as spin–orbit coupling moves r²SCAN's. The code is our DFT code, but for the crystal, the spin–orbit shifts and the glass's ε∞, which are VASP's.", "check_against_measurements": {"summary": "This method failed its check, against 20 barriers for holes by photoemission on MoS₂ and WS₂ of one or more layers. A change of insulator was 1.31 eV off (root mean square), where 0.5 was allowed and predicting no change gives 1.28. The values were 1.0 eV off, and the worst, one each of TiO₂ and ZnO, 2.5 eV. Three changes of channel on silica were 0.95 eV off, against 0.57. Six conduction edges by internal photoemission were from 0.4 eV too low to 1.4 eV too high. These figures are from before hydrogen was tethered to the anions in the melt. The channel's gap, which the barrier for electrons subtracts, is unchecked, as are the density, the permittivity and the bonds.", "properties": {}}, "caveats": ["The barriers rest on the dipoles of the film's faces, which the potential and the assumed amount of hydrogen set, and the standard errors leave that out. The potential feels no long-range field, and nothing keeps a film unpolarised. So a stack's barriers are for the film's middle, between faces whose own can differ by 2 eV. An insulator that is grown on a sheet may meet it quite differently, and its screening of the sheet's gap isn't included.", "A stack has a gap if r²SCAN gives it over 0.3 eV at its one k-point. The others are averaged in, and the mean is unsound if they are the majority.", "By our own rule, a cell is partly crystallised if its cations' strongest Bragg peak is over half a perfect crystal's. Glassy ones have 0.15 to 0.4 of it, and some lie between.", "The hybrid's gaps of these glasses can miss those of real films by about 2 eV either way. Silica's is 9.9 eV against a measured 8.9 (Afanas'ev and Stesmans, 2000).", "The quick quench leaves defects in some films, such as molecules of water, or silicon with under four anions."], "against_photoemission": "This very pair wasn't compared. In the check's TiO₂ on monolayer MoS₂, the barrier for holes is within 0.1 eV of one group's measured value. In the check's TiO₂ on multilayer MoS₂, the barrier for holes is 2.49 eV above one group's measured value. Those two groups' measurements conflict by about 2.5 eV, once the calculated change with thickness is allowed for. This design may miss by another amount.", "this_stack": {"electron_barrier_ev": 0.368, "hole_barrier_ev": 2.301, "r2scan_gap_at_one_k_point_ev": 1.597}, "mean_of_all_stacks": {"electron_barrier_ev": 0.378, "hole_barrier_ev": 2.288, "percent_with_a_gap": 100.0}, "partly_crystallised": false, "strongest_bragg_peak_of_the_cations": 0.331, "closest_pair_across_without_hydrogen": {"atoms": "S–O", "angstrom": 2.97}, "hydrogens_on_no_anion": 0, "quench_ps": 14.4, "structure_from_learned_potential": {"lattice_angstrom": [[11.0, 0.0, 0.0], [-5.5, 9.526, 0.0], [0.0, 0.0, 25.2]], "sites_fractional": [["Mo", 0.1806, 0.6731, 0.0569], ["S", 0.8461, 0.3399, 0.9953], ["S", 0.8478, 0.3396, 0.1186], ["Mo", 0.3474, 0.007, 0.057], ["S", 0.0143, 0.6732, 0.9953], ["S", 0.0145, 0.6728, 0.1191], ["Mo", 0.1805, 0.1742, 0.0567], ["S", 0.8493, 0.8395, 0.9963], ["S", 0.846, 0.8391, 0.1183], ["Mo", 0.3463, 0.5069, 0.0569], ["S", 0.0135, 0.1733, 0.9948], ["S", 0.014, 0.1752, 0.1176], ["Mo", 0.5133, 0.8404, 0.0569], ["S", 0.1811, 0.5077, 0.9949], ["S", 0.1799, 0.5066, 0.1184], ["Mo", 0.5135, 0.3394, 0.0572], ["S", 0.1807, 0.0065, 0.9955], ["S", 0.1811, 0.0082, 0.1188], ["Mo", 0.6801, 0.6729, 0.057], ["S", 0.3477, 0.3409, 0.9952], ["S", 0.3465, 0.341, 0.1185], ["Mo", 0.847, 0.0067, 0.0568], ["S", 0.5133, 0.6733, 0.9955], ["S", 0.5132, 0.6736, 0.1186], ["Mo", 0.6803, 0.1736, 0.0572], ["S", 0.3469, 0.8406, 0.9953], ["S", 0.3467, 0.8404, 0.1187], ["Mo", 0.8483, 0.5063, 0.0574], ["S", 0.5138, 0.1733, 0.9954], ["S", 0.5135, 0.1732, 0.1189], ["Mo", 0.0145, 0.8392, 0.0576], ["S", 0.6822, 0.5067, 0.9964], ["S", 0.6806, 0.5067, 0.1188], ["Mo", 0.014, 0.341, 0.0563], ["S", 0.68, 0.0075, 0.9954], ["S", 0.6809, 0.0071, 0.1187], ["O", 0.7073, 0.0892, 0.8418], ["O", 0.4569, 0.3125, 0.4163], ["O", 0.9135, 0.2389, 0.3892], ["Ti", 0.216, 0.7005, 0.546], ["O", 0.9574, 0.563, 0.3983], ["O", 0.7697, 0.3095, 0.444], ["Ti", 0.6973, 0.0966, 0.4247], ["Al", 0.0223, 0.133, 0.258], ["Ti", 0.966, 0.7873, 0.5202], ["O", 0.8435, 0.9118, 0.6763], ["O", 0.8771, 0.6349, 0.6427], ["Ti", 0.7068, 0.9225, 0.8395], ["O", 0.4157, 0.1805, 0.3074], ["O", 0.1848, 0.56, 0.3719], ["O", 0.9575, 0.4326, 0.3068], ["Ti", 0.2433, 0.2127, 0.7707], ["O", 0.828, 0.9254, 0.7897], ["Ti", 0.5798, 0.1229, 0.8084], ["Ti", 0.1396, 0.6184, 0.4292], ["Ti", 0.5428, 0.9295, 0.5558], ["O", 0.0375, 0.2987, 0.2438], ["O", 0.1613, 0.1316, 0.523], ["O", 0.7011, 0.3328, 0.5319], ["O", 0.1043, 0.4628, 0.6698], ["Ti", 0.4638, 0.3728, 0.6652], ["O", 0.1334, 0.7009, 0.6082], ["O", 0.4434, 0.2016, 0.5049], ["O", 0.149, 0.229, 0.8475], ["O", 0.7599, 0.3427, 0.6585], ["O", 0.2053, 0.5177, 0.5762], ["Ti", 0.611, 0.324, 0.4628], ["O", 0.5407, 0.804, 0.8107], ["O", 0.7229, 0.6541, 0.3635], ["O", 0.8941, 0.9122, 0.5317], ["O", 0.1026, 0.9965, 0.663], ["O", 0.3629, 0.1944, 0.6092], ["O", 0.4466, 0.4373, 0.3247], ["Ti", 0.5468, 0.5097, 0.3823], ["Ti", 0.2734, 0.1889, 0.4474], ["O", 0.1003, 0.7102, 0.4984], ["O", 0.5661, 0.4568, 0.8826], ["O", 0.6899, 0.1712, 0.3466], ["Ti", 0.8309, 0.6286, 0.4103], ["O", 0.3355, 0.2453, 0.707], ["O", 0.6877, 0.1859, 0.7345], ["Ti", 0.2299, 0.6465, 0.6606], ["Ti", 0.4359, 0.5933, 0.5846], ["Ti", 0.8829, 0.32, 0.5076], ["O", 0.93, 0.0047, 0.2116], ["O", 0.5189, 0.1178, 0.4185], ["O", 0.5284, 0.7758, 0.5164], ["O", 0.0288, 0.2731, 0.5381], ["Al", 0.3059, 0.2599, 0.3187], ["O", 0.9793, 0.043, 0.4344], ["O", 0.5739, 0.0359, 0.496], ["Ti", 0.8007, 0.4869, 0.5979], ["O", 0.8246, 0.1328, 0.4851], ["O", 0.9328, 0.7798, 0.4482], ["O", 0.435, 0.0562, 0.8522], ["O", 0.8912, 0.188, 0.6557], ["O", 0.602, 0.9518, 0.6874], ["O", 0.335, 0.6801, 0.7201], ["O", 0.1733, 0.3238, 0.3296], ["O", 0.7059, 0.6355, 0.7957], ["O", 0.69, 0.398, 0.3619], ["O", 0.1529, 0.7762, 0.8102], ["Ti", 0.1396, 0.4582, 0.3051], ["O", 0.7167, 0.8414, 0.9011], ["O", 0.908, 0.5137, 0.7558], ["O", 0.6088, 0.7381, 0.7142], ["O", 0.1453, 0.7419, 0.6991], ["O", 0.6007, 0.4047, 0.6061], ["O", 0.4754, 0.6104, 0.4147], ["O", 0.6771, 0.5121, 0.4532], ["O", 0.2356, 0.0023, 0.4533], ["O", 0.6103, 0.4415, 0.7152], ["Ti", 0.2081, 0.4235, 0.5038], ["O", 0.1121, 0.2089, 0.6224], ["O", 0.271, 0.5846, 0.2612], ["Ti", 0.5261, 0.2283, 0.572], ["Ti", 0.783, 0.7757, 0.7477], ["Ti", 0.6691, 0.8382, 0.6475], ["O", 0.9498, 0.7779, 0.7293], ["Ti", 0.8513, 0.3614, 0.3639], ["Al", 0.0379, 0.6939, 0.7593], ["Ti", 0.5723, 0.4512, 0.8104], ["O", 0.3925, 0.4808, 0.6434], ["O", 0.9562, 0.0632, 0.3208], ["Ti", 0.5479, 0.2155, 0.3529], ["Ti", 0.1773, 0.0892, 0.5936], ["O", 0.206, 0.1807, 0.2574], ["Ti", 0.0343, 0.1647, 0.3772], ["O", 0.3338, 0.8148, 0.4278], ["O", 0.38, 0.4637, 0.5291], ["O", 0.634, 0.3195, 0.8015], ["O", 0.6206, 0.6914, 0.6026], ["O", 0.5642, 0.1042, 0.6053], ["Ti", 0.0419, 0.3465, 0.6131], ["Ti", 0.9673, 0.0797, 0.5018], ["O", 0.3477, 0.8911, 0.538], ["Ti", 0.4723, 0.7514, 0.4466], ["Ti", 0.7041, 0.1432, 0.6636], ["Ti", 0.743, 0.3841, 0.7309], ["Ti", 0.4933, 0.8247, 0.7429], ["O", 0.3907, 0.3825, 0.7975], ["Al", 0.2955, 0.942, 0.8078], ["O", 0.6978, 0.975, 0.5951], ["O", 0.8454, 0.6173, 0.5432], ["Ti", 0.0018, 0.094, 0.6803], ["O", 0.0681, 0.1736, 0.7415], ["O", 0.1926, 0.3084, 0.4487], ["O", 0.4029, 0.7453, 0.61], ["O", 0.44, 0.9593, 0.7652], ["O", 0.0368, 0.446, 0.4721], ["Ti", 0.0443, 0.796, 0.6533], ["Ti", 0.3763, 0.974, 0.4667], ["O", 0.6202, 0.9141, 0.4138], ["O", 0.2381, 0.0596, 0.7898], ["O", 0.2153, 0.155, 0.3775], ["O", 0.2785, 0.6161, 0.4817], ["O", 0.9215, 0.4037, 0.5787], ["O", 0.0921, 0.8899, 0.5794], ["H", 0.3644, 0.5976, 0.2598], ["H", 0.2341, 0.1208, 0.2401], ["H", 0.8633, 0.9149, 0.2259], ["H", 0.9608, 0.3024, 0.2271], ["H", 0.6968, 0.7454, 0.8986], ["H", 0.2298, 0.2882, 0.8692], ["H", 0.6204, 0.4326, 0.9057], ["H", 0.0966, 0.2774, 0.8443]]}, "structure_after_r2scan": {"lattice_angstrom": [[11.0, 0.0, 0.0], [-5.5, 9.526, 0.0], [0.0, 0.0, 25.2]], "sites_fractional": [["Mo", 0.2278, 0.664, 0.0591], ["S", 0.894, 0.3305, 0.9975], ["S", 0.8949, 0.3306, 0.1215], ["Mo", 0.3943, 0.9973, 0.0591], ["S", 0.061, 0.6637, 0.9972], ["S", 0.0619, 0.6644, 0.1214], ["Mo", 0.2276, 0.1641, 0.0588], ["S", 0.8947, 0.8305, 0.997], ["S", 0.8937, 0.8301, 0.1206], ["Mo", 0.3939, 0.4965, 0.0592], ["S", 0.0606, 0.164, 0.9968], ["S", 0.061, 0.1639, 0.1204], ["Mo", 0.5608, 0.831, 0.059], ["S", 0.2277, 0.4971, 0.997], ["S", 0.2277, 0.497, 0.1211], ["Mo", 0.5604, 0.3301, 0.0593], ["S", 0.2275, 0.9968, 0.9971], ["S", 0.2272, 0.9976, 0.1211], ["Mo", 0.7277, 0.6641, 0.059], ["S", 0.3942, 0.3303, 0.997], ["S", 0.3937, 0.33, 0.1212], ["Mo", 0.8937, 0.997, 0.0589], ["S", 0.5597, 0.6631, 0.9975], ["S", 0.5608, 0.664, 0.121], ["Mo", 0.7272, 0.1641, 0.0596], ["S", 0.3944, 0.831, 0.9969], ["S", 0.3942, 0.8305, 0.1211], ["Mo", 0.8954, 0.4976, 0.0596], ["S", 0.561, 0.1639, 0.9972], ["S", 0.5602, 0.1637, 0.1214], ["Mo", 0.0606, 0.8301, 0.0592], ["S", 0.7291, 0.4971, 0.9981], ["S", 0.7275, 0.4975, 0.1212], ["Mo", 0.0612, 0.3307, 0.059], ["S", 0.7272, 0.999, 0.9975], ["S", 0.7273, 0.9969, 0.121], ["O", 0.6993, 0.087, 0.8388], ["O", 0.4335, 0.322, 0.4245], ["O", 0.9463, 0.2882, 0.3814], ["Ti", 0.203, 0.7023, 0.5454], ["O", 0.9378, 0.5645, 0.3996], ["O", 0.7529, 0.3019, 0.4429], ["Ti", 0.6675, 0.0853, 0.4282], ["Al", 0.0015, 0.1268, 0.2588], ["Ti", 0.9592, 0.7949, 0.52], ["O", 0.838, 0.9136, 0.6749], ["O", 0.8663, 0.6397, 0.6422], ["Ti", 0.6929, 0.9163, 0.8397], ["O", 0.4052, 0.1756, 0.3039], ["O", 0.1672, 0.5634, 0.3712], ["O", 0.9307, 0.4439, 0.305], ["Ti", 0.2358, 0.2217, 0.7737], ["O", 0.8141, 0.9227, 0.789], ["Ti", 0.5732, 0.1256, 0.8076], ["Ti", 0.1254, 0.6227, 0.4282], ["Ti", 0.5264, 0.9241, 0.5567], ["O", 0.0067, 0.2893, 0.2473], ["O", 0.1547, 0.1463, 0.5244], ["O", 0.6916, 0.3346, 0.5305], ["O", 0.0892, 0.4651, 0.6701], ["Ti", 0.4499, 0.3766, 0.6633], ["O", 0.1194, 0.7037, 0.6072], ["O", 0.4327, 0.1953, 0.5063], ["O", 0.123, 0.2495, 0.8396], ["O", 0.7458, 0.3431, 0.6562], ["O", 0.1916, 0.5216, 0.5763], ["Ti", 0.5932, 0.3225, 0.4603], ["O", 0.5275, 0.7999, 0.81], ["O", 0.7089, 0.6473, 0.3635], ["O", 0.8882, 0.9221, 0.5325], ["O", 0.0977, 0.0043, 0.6635], ["O", 0.3565, 0.2024, 0.6111], ["O", 0.439, 0.4322, 0.3236], ["Ti", 0.5311, 0.5025, 0.3822], ["Ti", 0.2482, 0.1875, 0.4464], ["O", 0.0902, 0.7194, 0.4978], ["O", 0.582, 0.4795, 0.89], ["O", 0.6859, 0.1646, 0.35], ["Ti", 0.8184, 0.636, 0.4133], ["O", 0.3216, 0.2622, 0.7087], ["O", 0.6721, 0.1885, 0.7326], ["Ti", 0.2154, 0.6471, 0.6592], ["Ti", 0.4281, 0.6002, 0.5829], ["Ti", 0.8672, 0.3212, 0.5064], ["O", 0.9021, 0.996, 0.2148], ["O", 0.4949, 0.1155, 0.4172], ["O", 0.5141, 0.7744, 0.5155], ["O", 0.0113, 0.2735, 0.538], ["Al", 0.2973, 0.258, 0.3141], ["O", 0.0028, 0.0676, 0.4358], ["O", 0.5575, 0.0324, 0.4946], ["Ti", 0.789, 0.4921, 0.5965], ["O", 0.8156, 0.1333, 0.4789], ["O", 0.9195, 0.7924, 0.4488], ["O", 0.4275, 0.0554, 0.8508], ["O", 0.8789, 0.19, 0.6547], ["O", 0.5944, 0.9537, 0.6871], ["O", 0.3265, 0.6832, 0.7172], ["O", 0.1687, 0.329, 0.3249], ["O", 0.6956, 0.6295, 0.7941], ["O", 0.6538, 0.379, 0.3674], ["O", 0.1442, 0.7798, 0.8084], ["Ti", 0.106, 0.4496, 0.3056], ["O", 0.7137, 0.8375, 0.8998], ["O", 0.8958, 0.5172, 0.7533], ["O", 0.6008, 0.7401, 0.7129], ["O", 0.1341, 0.7442, 0.6981], ["O", 0.5909, 0.4134, 0.603], ["O", 0.4612, 0.6078, 0.4146], ["O", 0.6677, 0.5123, 0.4549], ["O", 0.217, 0.0036, 0.4547], ["O", 0.5999, 0.442, 0.7106], ["Ti", 0.1949, 0.4265, 0.504], ["O", 0.1037, 0.2165, 0.6229], ["O", 0.2248, 0.5808, 0.2607], ["Ti", 0.519, 0.2329, 0.5716], ["Ti", 0.7711, 0.7732, 0.7473], ["Ti", 0.6643, 0.8431, 0.6476], ["O", 0.9412, 0.7827, 0.7289], ["Ti", 0.8402, 0.3664, 0.3646], ["Al", 0.027, 0.6962, 0.7584], ["Ti", 0.5693, 0.4527, 0.819], ["O", 0.3834, 0.4895, 0.6418], ["O", 0.9425, 0.0675, 0.3237], ["Ti", 0.5352, 0.198, 0.3493], ["Ti", 0.1701, 0.0978, 0.5945], ["O", 0.1855, 0.1722, 0.2559], ["Ti", 0.0369, 0.1824, 0.3749], ["O", 0.3175, 0.8165, 0.4272], ["O", 0.3676, 0.4686, 0.5289], ["O", 0.629, 0.3241, 0.8023], ["O", 0.6131, 0.6986, 0.6015], ["O", 0.5499, 0.1034, 0.605], ["Ti", 0.025, 0.3475, 0.6133], ["Ti", 0.9596, 0.0879, 0.5021], ["O", 0.334, 0.8939, 0.5384], ["Ti", 0.4544, 0.7472, 0.4455], ["Ti", 0.6907, 0.1456, 0.6622], ["Ti", 0.7291, 0.3877, 0.729], ["Ti", 0.4829, 0.8271, 0.7422], ["O", 0.3869, 0.379, 0.8059], ["Al", 0.2867, 0.9455, 0.8063], ["O", 0.6851, 0.9781, 0.5938], ["O", 0.8368, 0.6239, 0.5418], ["Ti", 0.9939, 0.0984, 0.6805], ["O", 0.0563, 0.1747, 0.742], ["O", 0.185, 0.3244, 0.4469], ["O", 0.3909, 0.7515, 0.6069], ["O", 0.4302, 0.961, 0.7636], ["O", 0.0201, 0.452, 0.4737], ["Ti", 0.0337, 0.8009, 0.6527], ["Ti", 0.3564, 0.9735, 0.468], ["O", 0.6025, 0.907, 0.4124], ["O", 0.2328, 0.0677, 0.79], ["O", 0.2098, 0.1628, 0.3742], ["O", 0.2623, 0.6179, 0.4811], ["O", 0.9099, 0.4083, 0.5779], ["O", 0.0847, 0.899, 0.5794], ["H", 0.3083, 0.5867, 0.2457], ["H", 0.2111, 0.1152, 0.2348], ["H", 0.8334, 0.9078, 0.2297], ["H", 0.9414, 0.2959, 0.2238], ["H", 0.684, 0.7383, 0.9008], ["H", 0.1747, 0.3344, 0.8602], ["H", 0.6523, 0.4819, 0.9136], ["H", 0.0356, 0.2428, 0.8288]]}, "definitions": "The barrier for holes is the channel's valence edge less the insulator's, and that for electrons is the insulator's conduction edge less the channel's. By our own rule, the glass's valence edge passes over one filled level for every 20 anions, which in oxides usually puts it 0.2 to 0.7 eV under the highest, and with nitrogen can put it further. Its conduction edge passes over up to as many empty levels that are spread over fewer than ten atoms.", "run_times": ["r²SCAN and HSE06 on the channel in our DFT code, 2 runs (3 to 12 atoms): 8 to 30 s each on 16 vCPUs (AMD EPYC, Intel Xeon).", "melt, quench and vibrations of the glass with PET-MAD, 6 runs (106 atoms): 2,330 to 3,290 s each on 4 vCPUs (AMD EPYC).", "r²SCAN relaxation of the glass in our DFT code, 6 runs (106 atoms): 191 to 702 s each on 16 vCPUs (AMD EPYC, Intel Xeon).", "levels of the glass in our DFT code, once with HSE06 and twice with dielectric-dependent PBE0, 6 runs (106 atoms): 245 to 395 s each on 16 vCPUs (AMD EPYC).", "melt and quench of the film with PET-MAD, 16 runs (130 atoms): 1,498 to 1,637 s each on 4 vCPUs (AMD EPYC).", "relaxation of the sheet on the film with PET-MAD and D3, 16 runs (166 atoms): 417 to 901 s each on 4 vCPUs (AMD EPYC).", "r²SCAN+rVV10 relaxation of the stack in our DFT code, 16 runs (166 atoms): 62 to 197 s each on 16 vCPUs (AMD EPYC, Intel Xeon)."]}